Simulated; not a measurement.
{"formula": "TiO2", "space_group": "P4_2/mnm", "property": "orbital make-up of the electronic states", "method": {"name": "r²SCAN, with Löwdin's projections of the states", "program": "our DFT code", "known_error": "In our tests on 61 crystals, our DFT code and VASP agreed within 0.05 eV on a centre and 1 point on a share nine times in ten, but another choice of orbitals often changes a share by 10 to 60% of itself, and typically moves a centre by 0.1 eV, or by 0.3 for an early metal's d and 0.7 for a metal's p."}, "notes": ["Our DFT code projects the states on free atoms' orbitals, made orthogonal by Löwdin's method, and our own script averages over energy, so counts and shares are approximate.", "A shell's centre is the mean energy of the middle 80% of its filled states, over all its element's atoms, and its marks are the means around their 10% and 90% points. Its count includes its share of the bonds, so a formally empty shell has one too.", "What a shell has below the lowest energy that is counted, as in the 2s bands of N, O and F, is left out, so its count can be short.", "Energies are from the valence-band top, and states are counted down to −12 eV. A shell may have gaps between its marks, so its centre is a mean and needn't be a level. Weight in a distant band can pull a mark far out, and the centre too.", "The shares of the highest filled and the lowest empty state are means over any states that are degenerate with them. Those within 0.3 eV can differ, since a flatter band nearby can outweigh that state.", "The rest of the states lies in shells that aren't named, such as most elements' outer s, or in no orbital, as between the atoms. Most metals' empty p shells aren't projected on, so their neighbours' counts and shares take in part of that weight.", "The remaining notes are on the crystal's structure and ground state.", "A real form can lie above another if it is made at high pressure or temperature. DFT can also misrank two forms, as r²SCAN puts rutile above anatase, and hcp Co above bcc.", "The gap in r²SCAN is typically 20 to 30% too narrow, by our tests."], "values": {"filled_shells": {"Ti 3d": {"electrons_per_atom": 1.9, "centre_eV": -3.7, "lower_mark_eV": -5.0, "upper_mark_eV": -1.7}, "O 2p": {"electrons_per_atom": 4.9, "centre_eV": -2.84, "lower_mark_eV": -4.8, "upper_mark_eV": -1.0}}, "shares_within_0.3_eV_of_the_valence_band_top_percent": {"O 2p": 97, "Ti 3d": 2, "the rest": 1}, "shares_within_0.3_eV_of_the_conduction_band_bottom_percent": {"Ti 3d": 94, "O 2p": 5, "the rest": 1}, "shares_of_the_highest_filled_state_percent": {"O 2p": 96, "Ti 3d": 4}, "shares_of_the_lowest_empty_state_percent": {"Ti 3d": 98, "O 2p": 1, "the rest": 1}}, "structure": {"cell": {"a": 4.597, "c": 2.953}, "sites": [["Ti", "2a", 0, 0, 0], ["O", "4f", 0.3046, 0.3046, 0]], "relaxed_in": "r²SCAN", "starting_structure": "a measured one from the Crystallography Open Database"}, "ground_state": {"method": "r²SCAN", "program": "our DFT code", "energy_above_hull_meV_per_atom": 14, "magnetic_order": "none"}, "notes_on_the_results": {"notes": ["The remaining notes are on the crystal's structure and ground state.", "The crystal lies 14 meV per atom above another structure of this formula, a measured one (COD 7206075) in space group I4_1/amd."]}, "run_times": {"this_property": ["Our DFT code, r²SCAN single point with density of states (6 atoms, 324 k-points, 2,736-point k-mesh for the density of states): 7 s on 4 vCPUs (AMD EPYC)."]}}